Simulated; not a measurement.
{"formula": "BaAl2Si2", "space_group": "Pnma", "property": "orbital make-up of the electronic states", "method": {"name": "r²SCAN, with Löwdin's projections of the states", "program": "our DFT code", "known_error": "In our tests on 61 crystals, our DFT code and VASP agreed within 0.05 eV on a centre and 1 point on a share nine times in ten, but another choice of orbitals often changes a share by 10 to 60% of itself, and typically moves a centre by 0.1 eV, or by 0.3 for an early metal's d and 0.7 for a metal's p."}, "notes": ["Our DFT code projects the states on free atoms' orbitals, made orthogonal by Löwdin's method, and our own script averages over energy, so counts and shares are approximate.", "A shell's centre is the mean energy of the middle 80% of its filled states, over all its element's atoms, and its marks are the means around their 10% and 90% points. Its count includes its share of the bonds, so a formally empty shell has one too.", "Energies are from the Fermi level, and states are counted down to −17 eV. A shell may have gaps between its marks, so its centre is a mean and needn't be a level. Weight in a distant band can pull a mark far out, and the centre too.", "Densities of states are of both spins, and are converged to about 5%, except beside narrow peaks and in dips. Those at the Fermi level are averaged over about 0.1 eV, so beside a steep edge they take in its tail.", "The rest of the states lies in shells that aren't named, such as most elements' outer s, or in no orbital, as between the atoms. Most metals' empty p shells aren't projected on, so their neighbours' counts and shares take in part of that weight.", "The empty d shell of Ba is projected on for the shares, and not for the counts.", "The d shell of Ba is wide enough to take in part of the neighbours' states, so its weight at the Fermi level can be too high.", "These states are calculated without spin–orbit coupling, which would split Ba 5p."], "values": {"filled_shells": {"Ba 5p": {"electrons_per_atom": 5.9, "centre_eV": -13.99, "lower_mark_eV": -14.2, "upper_mark_eV": -12.9}, "Al 3p": {"electrons_per_atom": 2.1, "centre_eV": -4.12, "lower_mark_eV": -9.3, "upper_mark_eV": -1.4}, "Si 3p": {"electrons_per_atom": 3.4, "centre_eV": -2.78, "lower_mark_eV": -6.1, "upper_mark_eV": -0.9}}, "states_at_the_fermi_level_per_eV_per_atom": 0.071, "mean_states_per_eV_per_atom_in_ranges_from_the_fermi_level": {"−1.5 to 0 eV": 0.33, "−0.3 to 0 eV": 0.088, "0 to 0.3 eV": 0.054, "0 to 1.5 eV": 0.36}, "shares_at_the_fermi_level_percent": {"Si 3p": 56, "Ba 5d": 18, "Al 3p": 13, "the rest": 13}, "states_at_the_fermi_level_per_eV_per_atom_of_its_element": {"Ba 5d": 0.065, "Al 3p": 0.024, "Si 3p": 0.1}}, "structure": {"cell": {"a": 10.155, "b": 4.235, "c": 10.898}, "sites": [["Ba", "4c", 0.2477, 0.25, 0.1751], ["Al", "4c", 0.0408, 0.25, 0.8824], ["Al", "4c", 0.1005, 0.25, 0.4528], ["Si", "4c", 0.3539, 0.25, 0.4589], ["Si", "4c", 0.477, 0.25, 0.844]], "relaxed_in": "r²SCAN", "starting_structure": "a measured one from the Crystallography Open Database"}, "ground_state": {"method": "r²SCAN", "program": "our DFT code", "energy_above_hull_meV_per_atom": 0, "magnetic_order": "none"}, "notes_on_the_results": {"notes": ["Within 1.5 eV of the Fermi level the density of states, per eV and atom and averaged over about 0.1 eV, is highest (0.77) at +1.00 eV. Within 1.5 eV of the Fermi level it is lowest (0.053) at +0.05 eV."]}, "run_times": {"this_property": ["Our DFT code, r²SCAN single point with density of states, 2 runs (20 atoms, 144 k-points, 672-point k-mesh for the density of states): 30 to 33 s each on 16 vCPUs (AMD EPYC).", "Of these, the runs added for the analysis of the shells used 8.8 vCPU-minutes.", "Of these, the runs added for the analysis of the Fermi level used 8.0 vCPU-minutes."]}}